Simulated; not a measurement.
{"formula": "ZnGa2O4", "space_group": "Fd-3m", "property": "the volume at which its energy is least, and the bulk modulus", "method": {"name": "AFQMC on the volume, starting from the crystal as relaxed in r²SCAN", "program": "Our DFT code; VASP 6.6.1", "by_quantity": ["bulk modulus: AFQMC, under hydrostatic pressure; in a supercell of 14 atoms, carried to the infinite crystal by the RPA", "volume: AFQMC; in a supercell of 14 atoms, carried to the infinite crystal by the RPA"], "in_general": "Auxiliary-field quantum Monte Carlo (AFQMC), without a constraint, in a supercell of up to 168 electrons, carried to the infinite crystal by Hartree–Fock and the random-phase approximation (RPA). It takes three volumes, without vibrations. For twelve simple crystals its volumes lay 0.9% above the measurements in Goldzak et al. (2022) on average, and r²SCAN's 1.2%. Its bulk moduli missed by 2% (at most 8%), and r²SCAN's by 3%. Our DFT code does the random walk, with harder atomic datasets than a ground state's, at their own cutoff. VASP gives Hartree–Fock and the RPA. Our own scripts choose the supercells, extrapolate in the basis and the k-mesh, and add the parts.", "caveats": ["Our DFT code calculated the energy by auxiliary-field quantum Monte Carlo (AFQMC) at 9.33, 10.31 and 11.40 Å³ per atom, in a supercell of 14 atoms at one k-point, with a basis made from PBEsol's orbitals. VASP carried it to the infinite crystal by the random-phase approximation (RPA) on Hartree–Fock orbitals. At each volume, r²SCAN relaxed the atoms.", "The errors are judged from the walk's noise, and from our tests on other crystals against measurements and in larger supercells."]}, "notes": ["Our DFT code calculated the energy by auxiliary-field quantum Monte Carlo (AFQMC) at 9.33, 10.31 and 11.40 Å³ per atom, in a supercell of 14 atoms at one k-point, with a basis made from PBEsol's orbitals. VASP carried it to the infinite crystal by the random-phase approximation (RPA) on Hartree–Fock orbitals. At each volume, r²SCAN relaxed the atoms.", "The errors are judged from the walk's noise, and from our tests on other crystals against measurements and in larger supercells. The curve's shape is r²SCAN's: the volume takes only its slope from AFQMC, and the bulk modulus its curvature too."], "values": {"volume_by_AFQMC_in_Å³_per_atom": 10.45, "correction_by_AFQMC_to_the_volume_in_%": 1.4, "bulk_modulus_by_AFQMC_in_GPa": 181}, "structure": {"origin_choice": 2, "cell": {"a": 8.328}, "sites": [["Zn", "8a", 0.125, 0.125, 0.125], ["Ga", "16d", 0.5, 0.5, 0.5], ["O", "32e", 0.2616, 0.2616, 0.2616]], "relaxed_in": "r²SCAN", "starting_structure": "a calculated one from the Materials Project"}, "notes_on_the_results": {"notes": ["Volume by AFQMC: 10.45 ± 0.11 Å³ per atom, with the atoms at rest, which is 1.4% larger than r²SCAN's 10.31. That makes a = 8.363 ± 0.030 Å.", "Bulk modulus by AFQMC: 181 ± 13 GPa, at that volume. On the same path r²SCAN gives 197 GPa, at its own volume.", "From the smallest volume to the largest, AFQMC's energy changes by −42 meV per atom, and r²SCAN's by −11. Of AFQMC's, Hartree–Fock gives −20, the RPA's correlation 32 and the walk −54.", "Found in the same way, and set against r²SCAN's, the volume with Hartree–Fock alone is about the same, and with the RPA on Hartree–Fock orbitals it is about 1% smaller."], "on_the_method": {"uncertainty_of_the_calculation": {"bulk modulus": "13 GPa", "volume": "0.11 Å³ per atom"}}}, "run_times": {"this_calculation": ["Our DFT code, PBEsol ground state (14 atoms, 3×3×3 k-mesh): 3 s on 4 vCPUs (Intel Xeon).", "Our DFT code, r²SCAN relaxation in a fixed cell, 2 runs (14 atoms, 7×7×7 k-mesh): 3 s (1 step) and 20 s (3 steps) on 16 vCPUs (Intel Xeon).", "Our DFT code, r²SCAN relaxation in a fixed cell (14 atoms, 7×7×7 k-mesh, 3 steps): 16 s on 4 vCPUs (Intel Xeon).", "Our DFT code, free-projection AFQMC energy with its PBEsol orbitals, 3 runs (14 atoms, 1 k-point, 124 correlated electrons, 403 orbitals): from 46 min (statistical error of 1.1 meV per atom) to 93 min (statistical error of 0.8 meV per atom) on 32 vCPUs, summing to 3.5 h."]}}